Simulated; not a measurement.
{"material": "amorphous Si₆₈B₂₀Zr₁₂ oxide", "family": "silicate glasses and oxynitrides", "design": {"base": "Si", "second": "B", "second_percent": 20, "third": "Zr", "third_percent": 12, "fourth": null, "fourth_percent": 0, "nitrogen": 0}, "nominal_atomic_percent": {"B": 6.9, "O": 65.52, "Si": 23.45, "Zr": 4.14}, "method": "The learned potential PET-MAD-S 1.6 cooled 6 melts of about 99 atoms (starting temperature 4100 to 4500 K) at 110 to 120 K/ps, with its pressure corrected to DFT's, to 45% of their starting temperature, and then to 300 K in a few ps. r²SCAN+rVV10 then relaxed each glass's atoms and volume at 0 K. Springs kept the hot anions from pairing. So fast a quench leaves more disorder than a real glass has, and the composition may really crystallise or unmix. VASP then calculated the cells in r²SCAN+rVV10 at one k-point, without spin. A cell counts as relaxed if no force is over 0.15 eV/Å. A learned potential proposes how the ions follow a strain or a field, and directions in which it slides are pinned. That can leave one cell's modulus a fifth too high. The moduli are Voigt's averages, an upper bound. Neighbours are counted within 1.32 times the cation's usual distance to its three nearest anions, and their means are over the cations. The mean bond length averages each kind of bond's median. The formation energy is from the elements' crystals and molecules, whose runs had their own cutoff and k-meshes, with no correction. The electrons' responses are plain r²SCAN's. The spectrum is of independent electrons on a finer mesh, with the empty bands raised by HSE06's shift. Tauc's line is fitted where α is 30,000 to 100,000 per cm, and no gap is given where it ends well below the cells' lowest transitions. The index is at 633 nm, from ε∞ in a finite field, with that spectrum's dispersion.", "check_against_measurements": {"summary": "Against measurements on dense films and bulk glasses of oxides and oxynitrides, this method's mean error, and its root-mean-square error in a change, were: density 1% low and 5% (45 cases); Young's modulus 18% low and 21% (29 cases); index 1% high and 3% (34 cases); dielectric constant κ 3% low and 37% (76 cases); Tauc gap 13% low and 23% (31 cases, and 1 with no value). Over amorphous materials of all sorts, they were 1% high and 2% for 50 bond lengths, and 1% high and 13% for 53 coordination numbers. No formation energy or thermal conductivity was compared.", "properties": {"density": {"bar": "met", "least_change_taken_as_resolved": "12%"}, "Young's modulus": {"bar": "missed, with an error in a change of 21% (23% among films), against a bar of 11% and 64% for predicting no change", "least_change_taken_as_resolved": "26%"}, "refractive index": {"bar": "missed, with an error in a change of 4.1% among films, against a bar of 3.5% and 19% for predicting no change", "least_change_taken_as_resolved": "7%"}, "dielectric constant κ": {"bar": "missed, with an error in a change of 37% (45% among films), against a bar of 15% and 90% for predicting no change", "least_change_taken_as_resolved": "57%"}, "Tauc gap": {"bar": "missed, with an error in a change of 23%, against a bar of 9% and 39% for predicting no change", "least_change_taken_as_resolved": "26%"}, "mean bond length": {"bar": "missed, with an error in a change of 2.7% among films, against a bar of 2% and 22% for predicting no change", "least_change_taken_as_resolved": "4%"}, "mean coordination number": {"bar": "missed, with an error in a change of 13% (15% among films), against a bar of 10% and 69% for predicting no change", "least_change_taken_as_resolved": "17%"}}}, "density_g_per_cm3": {"mean": 2.416, "standard_error": 0.045, "cells": 6}, "youngs_modulus_gpa": {"mean": 52.73, "standard_error": 3.139, "cells": 6}, "refractive_index": {"mean": 1.512, "standard_error": 0.01, "cells": 4}, "static_dielectric_constant": {"mean": 4.444, "standard_error": 0.083, "cells": 4}, "tauc_gap_ev": {"mean": 6.184, "standard_error": 0.05, "cells": 4}, "mean_coordination": {"mean": 3.936, "standard_error": 0.029, "cells": 6}, "mean_bond_length_angstrom": {"mean": 1.646, "standard_error": 0.005, "cells": 6}, "formation_energy_ev_per_atom": {"mean": -2.953, "standard_error": 0.012, "cells": 6}, "reuss_lower_bound_on_youngs_modulus_gpa": 45.0, "neighbours": {"B": {"O": {"number": 3.0, "median_distance_angstrom": 1.37}}, "O": {"B": {"number": 0.309, "median_distance_angstrom": 1.37}, "Si": {"number": 1.433, "median_distance_angstrom": 1.62}, "Zr": {"number": 0.327, "median_distance_angstrom": 2.023}}, "Si": {"O": {"number": 4.0, "median_distance_angstrom": 1.62}}, "Zr": {"O": {"number": 5.08, "median_distance_angstrom": 2.023}}}, "spectrum": {"note": "Near and below the gap it includes the defect states that so fast a quench leaves.", "photon_energy_ev": [5.2, 5.7, 6.2, 6.7, 7.2, 7.7, 8.2, 8.7, 9.2], "epsilon_2": [0.0, 0.0, 0.014, 0.104, 0.398, 0.745, 0.85, 0.844, 0.988]}, "notes_on_the_results": {"remarks": ["HSE06's highest filled and lowest empty levels at Γ, which may be a defect's, lie 5.91, 6.15, 6.49, 5.99 eV apart in the cells. It puts the six levels on each side of the gap 1.23 eV further apart, on average, than r²SCAN does.", "Tauc's line is fitted to the cells' mean r²SCAN spectrum of independent electrons, raised by that much, where α is 30,000 to 100,000 cm⁻¹. α first reaches 10,000 cm⁻¹ at 6.50 eV and 100,000 cm⁻¹ at 7.30 eV.", "The cells' own indices are 1.505, 1.492, 1.510, 1.541, and those cells' mean density is 2.370 g/cm³."]}, "run_times": ["melt and quench on the learned potential PET-MAD-S 1.6 (with VASP's single points, to correct its pressure), 6 runs (96 to 101 atoms): 5,533 to 7,854 s each on 4 vCPUs (AMD EPYC).", "r²SCAN+rVV10 relaxation in VASP, 6 runs (96 to 101 atoms): 275 to 1,047 s each on 16 vCPUs (AMD EPYC, Intel Xeon).", "r²SCAN response to a field in VASP, 4 runs (96 to 101 atoms): 744 to 2,463 s each on 16 vCPUs (AMD EPYC, Intel Xeon).", "r²SCAN response to a field in VASP (again, by damped steps, as the Born charges had missed their sum rule), 3 runs (96 to 101 atoms): 1,259 to 2,953 s each on 16 vCPUs (AMD EPYC).", "r²SCAN+rVV10 force constants in VASP, 4 runs (96 to 101 atoms): 366 to 901 s each on 16 vCPUs (AMD EPYC, Intel Xeon).", "r²SCAN+rVV10 elastic constants in VASP, 6 runs (96 to 101 atoms): 624 to 1,727 s each on 16 vCPUs (AMD EPYC, Intel Xeon).", "HSE06 levels in VASP, 4 runs (96 to 101 atoms): 109 to 240 s each on 16 vCPUs (AMD EPYC, Intel Xeon).", "r²SCAN optical spectrum in VASP, 4 runs (96 to 101 atoms): 555 to 709 s each on 16 vCPUs (AMD EPYC, Intel Xeon)."]}